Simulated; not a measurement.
{"reaction": "[TeO(OH)₅]⁻ + H₂O₂ ⇌ [TeO(HO₂)(OH)₄]⁻ + H₂O", "what": "Exchange of hydroxide, oxide or water for H₂O₂, to give Te(VI) with 1 × peroxide, at a net charge of −1", "ligand": {"name": "peroxide", "as_a_neutral_molecule": "H₂O₂", "SMILES_without_its_movable_protons,_and_with_its_donors_numbered": "[O-:1][O-:2]"}, "about": "An equilibrium in water at 25 °C and infinite dilution, of the sort that decides what wet etches, cleans and polishes dissolve and keep in solution. A complex here has one central atom, and is given in its lowest form found, with whatever number of bound waters that has. Ions and ligands are crossed to fill series, so many of these species would really precipitate, polymerise or react further, or form too slowly to be seen, and none of that is considered.", "series": ["Exchange of hydroxide, oxide or water for H₂O₂, to give M(VI) with 1 × peroxide, at a net charge of −1", "Exchange of hydroxide, oxide or water for L, with a charge of 0, to give Te(VI) with 1 × L, at a net charge of −1", "Exchange of hydroxide, oxide or water for H₂O₂, to give Te(VI) with n × peroxide, at a net charge of −1", "Exchange of hydroxide, oxide or water for H₂O₂, to give Te(VI) with 1 × peroxide, at a net charge of q"], "method": {"solvent": "There are two models of the water, both inside a continuum. The fuller one gives each solute 12 explicit outer waters, beyond any that are bound to its centre. The other has no outer waters. The continuum has no hydrogen bonds, and hydrates small or highly charged ions too weakly, so without outer waters a reaction that neutralises charge is often too favourable by many powers of ten.", "structures": "The learned potential OrbMol-v2, with a cheap continuum and corrections from DFT, searched the number of bound waters, the donors, the protons' places, the shape and the conformation. The lowest forms were then relaxed in B3LYP-D4 by PySCF, in C-PCM water with SMD's radii, with def2-SVP on H to F, def2-TZVP on heavier atoms (less the main groups' f functions), and diffuse functions on N, chalcogens and halogens. They were ranked by their free energy in ωB97M-V, the main method, less 8 kJ/mol for each bound water, which is our estimate of its gain from outer waters. The lowest was given outer waters, as were any close second and any likely form with one or two more bound waters, which may last only among outer ones. The lowest of those was then taken, by that method and the potential's vibrations, or by DFT's own where those were in doubt. It's used in every method. The model with no outer waters uses the form from which that cluster was begun, which needn't be its own lowest. Except under its clusters, a species is described below as it is with no outer waters.", "outer_waters": "The learned potential searched about 250 arrangements of the outer waters on that form, and B3LYP-D4 relaxed the whole of the likeliest cluster in which the solute keeps its protons and ligands. Its vibrations are from one-sided differences of DFT's forces, less the potential's estimate of their anharmonic error. A solute X has the chemical potential of X(H₂O)₁₂, less that of (H₂O)₁₂ at a twelfth of the liquid's concentration. One minimum so stands for the liquid's many arrangements. Bound waters may come off as it relaxes, which leaves more than 12 outer ones, and those further ones are subtracted at water's own chemical potential. The solute's conformation isn't searched again among the waters, so it may keep an inner hydrogen bond that they would really open. A free ligand, or an ion with only water's ligands, usually has the mean of two or three independent searches. Any CCSD(T) value with outer waters is ωB97M-V's, plus what CCSD(T) changes in the reaction without them, in which each proton is for this counted as H₃O⁺ less H₂O. There is none if a species has another form among the waters.", "free_energies": "All methods share the terms for nuclear motion: a rigid rotor with B3LYP-D4's unscaled harmonic vibrations, from differences of its forces, with Grimme's free-rotor entropy for modes under about 100 cm⁻¹. Small imaginary wavenumbers, which waters' nearly free turns often give, count as real. The terms include the spin's multiplicity and the symmetry number, which for a complex and its clusters is that of its donors on the nearest ideal polyhedron, halved if it's chiral and its ligand isn't. A linear complex has the whole molecule's, if that is larger. Other forms, conformers and orbital degeneracy aren't counted. Solutes are at 1 mol/L, and water is the pure liquid.", "energies": "Final energies are single points by PySCF, in the def2-TZVPD basis with density fitting, in SMD's continuum of water at 25 °C, with SMD18's radii for Br and I and at least 2 Å for each metal. Elements past Kr have def2's scalar-relativistic core potentials, and there is no other relativity, no spin–orbit coupling and no counterpoise correction. The second continuum is C-PCM, with 1.2 times the van der Waals radii (1.32 Å for H, and at least 2.4 Å for metals) and no surface tensions. The values in a vacuum are on the same structures. There most ions with two or more negative charges don't bind their last electrons, which only the basis holds in. CCSD(T) is a composite estimate of its basis limit in a vacuum, with ωB97M-V's solvation energy added: Hartree–Fock in quadruple zeta, MP2's correlation extrapolated from triple and quadruple zeta (both by PySCF), and Psi4's DLPNO-CCSD(T) less its local MP2 in triple zeta, with its normal cut-offs, but for a tight one on pairs and looser ones on triples. The bases are jun-cc-pV(n+d)Z for H, B to F and Al to Cl, cc-pwCVnZ for the d block, and aug-cc-pwCVnZ less its highest diffuse shell for the heavier p block, with core potentials from Cu on. The d block's outer cores and the heavier p block's d shells are correlated, and other cores are frozen. On 14 small reactions of ours, the local approximation was 0.014 eV (0.6% of their mean size) from canonical CCSD(T) on average, and at most 0.04 eV (3%), and bound every complex a little too weakly.", "water": "With outer waters, a water molecule's chemical potential is the step from (H₂O)₁₂ to (H₂O)₁₃, by the means of about 16 searches of each. Without them, it's that of one molecule in the continuum, at 55.34 mol/L.", "properties": "Charges, spins and Wiberg's bond orders are of ωB97M-V's orbitals in SMD, in intrinsic atomic orbitals that are built on the free atoms' Hartree–Fock orbitals. The frontier levels are that calculation's too, where the lowest empty one is often a diffuse state, and the dipole is about the centre of mass.", "tests": "Of 464 species that were searched again with twice the starts, 13 came out over 14 kJ/mol lower with outer waters, which is 2.5 powers of ten in a constant, and 13 as much higher. The largest fall was 25 kJ/mol. Of 925 searches of outer waters on ions that had several, 1 ended over 25 kJ/mol above their middle one, or the lower of two. Such a stray is left out, but wouldn't be noticed in a complex with a ligand, which nearly always has only one. In 189 reactions with no outer waters, ωB97M-V/def2-QZVPPD was 2.9 kJ/mol from the main method on average (4.2% of their free energies' mean size). In 189 reactions with no outer waters, ωB97M-V by Psi4 was 0.9 kJ/mol from the main method on average (1.3% of their free energies' mean size).", "runs": "The runs below include those on rival forms, whose warnings needn't apply to the forms that are used."}, "results": [{"model": "with 12 outer waters", "equation": "[TeO(OH)₅]⁻ + H₂O₂ ⇌ [TeO(HO₂)(OH)₄]⁻ + H₂O", "known_error": "We found too few measured constants of this sort to check it. As a rough guide, this is the check of our binding constants. Against 553 binding constants that were measured, or follow from measured constants, ωB97M-V's values with 12 outer waters were 2.5 powers of ten off on average (50% of their mean size), with a mean error of +1.8.", "scatter": "Independent searches of one solute's outer waters scatter by about 6 kJ/mol, which here is a standard deviation of about 1.3 in the value.", "log₁₀ K of exchange": {"ωB97M-V": -1.5, "PBE0-D3(BJ)": -0.1, "r²SCAN-D4": -0.3, "CCSD(T)": -1.4}, "agreement": "The 4 methods agree in sign, and span 1.4, or 93% of ωB97M-V's value. They share the structures and the model of the water, whose errors aren't in that spread."}, {"model": "with no outer waters", "equation": "[TeO(OH)₅]⁻ + H₂O₂ ⇌ [TeO(HO₂)(OH)₄]⁻ + H₂O", "known_error": "We found too few measured constants of this sort to check it. As a rough guide, this is the check of our binding constants. Against 553 binding constants that were measured, or follow from measured constants, ωB97M-V's values with no outer waters were 9.3 powers of ten off on average (185% of their mean size), with a mean error of +9.3.", "log₁₀ K of exchange": {"ωB97M-V": -0.6, "PBE0-D3(BJ)": 0.0, "r²SCAN-D4": 1.1, "LC-ωPBE-D3(BJ)": -1.0, "CCSD(T)": -0.5}, "agreement": "The 5 methods differ in sign, and span 2.1. They share the structures and the model of the water, whose errors aren't in that spread.", "in_another_continuum": {"ωB97M-V in C-PCM": -0.2}}], "free_energy's_parts_kJ_per_mol": {"ωB97M-V energy in a vacuum": -18.5, "ωB97M-V SMD solvation": 13.1, "B3LYP-D4 nuclear motion, with spin and symmetry": 8.7, "total with no outer waters": 3.4, "ωB97M-V change to the model with outer waters": 4.9, "total with 12 outer waters": 8.3}, "species": [{"species": "[TeO(OH)₅]⁻", "spin": "singlet", "coordination_number": 6, "shape": "octahedral", "opposite_each_other": ["O and OH", "OH and OH", "OH and OH"], "bonds_to_the_centre": [{"donor": "O", "B3LYP-D4_lengths_Å": [1.851], "ωB97M-V_bond_orders": [0.93]}, {"donor": "OH", "B3LYP-D4_lengths_Å": [1.999, 1.999, 2.008, 2.012, 2.021], "ωB97M-V_bond_orders": [0.56, 0.56, 0.55, 0.54, 0.54]}], "ωB97M-V_charges_e": {"Te": 2.78, "OH, on average": -0.52, "O": -1.17}, "most_positive_proton": {"on": "O", "ωB97M-V_charge_e": 0.404, "B3LYP-D4_bond_length_Å": 0.974}, "ωB97M-V_levels_eV": {"highest filled": -10.301, "lowest empty": -0.011}, "ωB97M-V_dipole_D": 10.99, "ωB97M-V_SMD_solvation_energy_kJ_per_mol": -340.0, "CCSD_T1_diagnostic": 0.016, "B3LYP-D4_zero_point_energy_kJ_per_mol": 181.6, "symmetry_number": 4, "searched": {"relaxations by the learned potential": 264, "constitutions ranked by DFT": 10, "forms that DFT began to relax": 6}, "its_clusters_with_outer_waters": [{"hydrogen_bonds_given_to_the_outer_waters": 5, "hydrogen_bonds_taken_from_them": 8, "ωB97M-V_charge_on_them_e": -0.22, "B3LYP-D4_bonds_to_the_centre_Å": {"O": [1.887], "OH": [1.968, 1.979, 1.999, 2.007, 2.013]}, "ωB97M-V_chemical_potential_less_that_with_no_outer_waters_kJ_per_mol": -8.5}, {"hydrogen_bonds_given_to_the_outer_waters": 5, "hydrogen_bonds_taken_from_them": 8, "ωB97M-V_charge_on_them_e": -0.25, "B3LYP-D4_bonds_to_the_centre_Å": {"O": [1.888], "OH": [1.976, 1.988, 1.989, 1.99, 2.001]}, "ωB97M-V_chemical_potential_less_that_with_no_outer_waters_kJ_per_mol": -16.5}, {"hydrogen_bonds_given_to_the_outer_waters": 4, "hydrogen_bonds_taken_from_them": 7, "ωB97M-V_charge_on_them_e": -0.25, "B3LYP-D4_bonds_to_the_centre_Å": {"O": [1.877], "OH": [1.972, 1.984, 1.988, 2.008, 2.011]}, "ωB97M-V_chemical_potential_less_that_with_no_outer_waters_kJ_per_mol": -9.2}]}, {"species": "H₂O₂", "spin": "singlet", "the_ligands'_movable_protons_are_on": {"O": 2}, "most_positive_proton": {"on": "O", "ωB97M-V_charge_e": 0.427, "B3LYP-D4_bond_length_Å": 0.975}, "ωB97M-V_most_negative_donor's_charge_e": -0.43, "ωB97M-V_levels_eV": {"highest filled": -11.226, "lowest empty": 1.436}, "ωB97M-V_dipole_D": 2.77, "ωB97M-V_SMD_solvation_energy_kJ_per_mol": -37.8, "CCSD_T1_diagnostic": 0.012, "B3LYP-D4_zero_point_energy_kJ_per_mol": 68.7, "symmetry_number": 2, "searched": {"relaxations by the learned potential": 88, "constitutions ranked by DFT": 1, "forms that DFT began to relax": 1}, "its_clusters_with_outer_waters": [{"hydrogen_bonds_given_to_the_outer_waters": 2, "hydrogen_bonds_taken_from_them": 3, "ωB97M-V_charge_on_them_e": 0.06, "ωB97M-V_chemical_potential_less_that_with_no_outer_waters_kJ_per_mol": 17.4}, {"hydrogen_bonds_given_to_the_outer_waters": 2, "hydrogen_bonds_taken_from_them": 3, "ωB97M-V_charge_on_them_e": 0.05, "ωB97M-V_chemical_potential_less_that_with_no_outer_waters_kJ_per_mol": 14.0}, {"hydrogen_bonds_given_to_the_outer_waters": 2, "hydrogen_bonds_taken_from_them": 3, "ωB97M-V_charge_on_them_e": 0.04, "ωB97M-V_chemical_potential_less_that_with_no_outer_waters_kJ_per_mol": 11.1}]}, {"species": "[TeO(HO₂)(OH)₄]⁻", "spin": "singlet", "coordination_number": 6, "shape": "octahedral", "opposite_each_other": ["O and OH", "O of HO₂ and OH", "OH and OH"], "bonds_to_the_centre": [{"donor": "O of HO₂", "B3LYP-D4_lengths_Å": [2.09], "ωB97M-V_bond_orders": [0.47]}, {"donor": "O", "B3LYP-D4_lengths_Å": [1.849], "ωB97M-V_bond_orders": [0.94]}, {"donor": "OH", "B3LYP-D4_lengths_Å": [1.986, 2.007, 2.009, 2.012], "ωB97M-V_bond_orders": [0.57, 0.55, 0.55, 0.56]}], "ωB97M-V_charges_e": {"Te": 2.76, "HO₂": -0.54, "OH, on average": -0.52, "O": -1.15}, "the_ligands'_movable_protons_are_on": {"O": 1}, "most_positive_proton": {"on": "O", "ωB97M-V_charge_e": 0.423, "B3LYP-D4_bond_length_Å": 0.976}, "ωB97M-V_levels_eV": {"highest filled": -10.205, "lowest empty": -0.131}, "ωB97M-V_dipole_D": 11.29, "ωB97M-V_SMD_solvation_energy_kJ_per_mol": -333.8, "CCSD_T1_diagnostic": 0.0165, "B3LYP-D4_zero_point_energy_kJ_per_mol": 191.5, "symmetry_number": 1, "searched": {"relaxations by the learned potential": 396, "constitutions ranked by DFT": 39, "forms that DFT began to relax": 9}, "B3LYP-D4_harmonic_wavenumbers_cm⁻¹": "38 149 168 169 184 217 231 252 254 261 270 292 294 300 355 472 482 497 517 522 548 741 931 960 970 994 1044 1351 3620 3692 3744 3747 3748", "B3LYP-D4_atoms_Å": "Te 0.000 0.000 0.000; O -0.937 -1.713 -0.747; O -2.108 -2.074 -0.007; O -0.627 0.999 -1.624; O -1.744 0.501 0.868; O 1.582 -0.469 -0.833; O 0.447 -1.045 1.656; O 0.719 1.671 0.797; H 0.019 2.123 1.300; H -1.522 1.340 -1.452; H -0.181 -0.810 2.361; H -1.758 -2.666 0.686; H -2.332 -0.278 0.786", "its_clusters_with_outer_waters": [{"hydrogen_bonds_given_to_the_outer_waters": 4, "hydrogen_bonds_taken_from_them": 7, "ωB97M-V_charge_on_them_e": -0.17, "B3LYP-D4_bonds_to_the_centre_Å": {"O of HO₂": [2.079], "O": [1.869], "OH": [1.962, 1.973, 2.012, 2.033]}, "ωB97M-V_chemical_potential_less_that_with_no_outer_waters_kJ_per_mol": -1.4}], "the_first_cluster's_B3LYP-D4_atoms_Å": "Te 0.000 0.000 0.000; O -0.304 -2.039 -0.265; O -0.664 -2.727 0.932; O -1.658 0.358 -1.007; O -1.070 -0.155 1.722; O 1.046 0.040 -1.549; O 1.634 -0.401 1.102; O 0.197 1.912 0.392; H -0.677 2.372 0.591; H -2.471 -0.035 -0.579; H 1.501 -0.104 2.036; H 0.227 -3.014 1.291; H -1.198 -1.115 1.878; O 2.848 -4.145 -0.865; H 2.558 -3.821 0.013; H 2.613 -3.414 -1.483; O -3.379 1.197 2.114; H -2.528 0.692 2.061; H -3.660 1.147 3.040; O -3.995 -0.570 0.002; H -4.012 -0.010 0.806; H -3.841 -1.489 0.327; O -3.422 -3.164 0.778; H -3.771 -3.423 1.644; H -2.450 -3.130 0.895; O 0.934 0.522 3.664; H 0.066 0.400 3.231; H 1.219 1.424 3.388; O 1.873 -3.060 1.557; H 2.182 -3.233 2.460; H 1.930 -2.078 1.426; O -0.331 4.688 2.948; H -0.586 4.579 3.876; H 0.481 4.139 2.841; O 1.685 2.883 2.420; H 1.167 2.509 1.662; H 2.615 2.828 2.097; O 2.178 -2.107 -2.639; H 1.734 -1.333 -2.190; H 2.976 -1.734 -3.041; O -1.923 3.346 1.094; H -1.461 3.839 1.813; H -2.524 2.711 1.544; O 4.120 2.484 1.173; H 3.832 2.049 0.331; H 4.671 1.822 1.618; O 3.378 1.344 -1.221; H 3.381 2.020 -1.915; H 2.501 0.878 -1.319"}], "run_times": ["a search by a learned potential (OrbMol-v2, with a cheap continuum), with single points by B3LYP-D4 in C-PCM water in PySCF, 4 runs (3 to 16 atoms): 18 to 114 s each on 8 vCPUs (AMD EPYC, Intel Xeon).", "relaxation of the likeliest forms by B3LYP-D4 in C-PCM water, in PySCF, 3 runs (12 to 13 atoms): 201 to 309 s each on 8 vCPUs (AMD EPYC).", "a search by a learned potential (OrbMol-v2, with a cheap continuum), with single points and forces by B3LYP-D4 in C-PCM water in PySCF, 3 runs (13 to 16 atoms): 111 to 325 s each on 8 vCPUs (AMD EPYC, Intel Xeon).", "relaxation of the likeliest forms by B3LYP-D4 in C-PCM water, in PySCF, 2 runs (3 to 4 atoms): 17 to 22 s each on 4 vCPUs (AMD EPYC).", "vibrations by B3LYP-D4 in C-PCM water, in PySCF, 3 runs (3 to 12 atoms): 5 to 364 s each on 4 vCPUs (AMD EPYC, Intel Xeon).", "def2-TZVPD single points in PySCF, in four functionals in SMD water, and in ωB97M-V also in C-PCM and a vacuum, 8 runs (3 to 13 atoms): 11 to 165 s each on 4 vCPUs (AMD EPYC).", "a search of outer waters by a learned potential (OrbMol-v2, with a cheap continuum), 7 runs (40 to 49 atoms): 583 to 818 s each on 32 vCPUs (AMD EPYC, Intel Xeon).", "relaxation with outer waters by B3LYP-D4 in C-PCM water, in PySCF, 7 runs (40 to 49 atoms): 251 to 1,335 s each on 16 vCPUs (AMD EPYC, Intel Xeon).", "vibrations with outer waters by B3LYP-D4 in C-PCM water, in PySCF, 11 runs (40 to 49 atoms): 796 to 1,770 s each on 32 vCPUs (AMD EPYC, Intel Xeon).", "def2-TZVPD single points in PySCF, in three functionals in SMD water, 4 runs (48 to 49 atoms): 782 to 1,041 s each on 16 vCPUs (AMD EPYC, Intel Xeon).", "def2-TZVPD single points in PySCF, in three functionals in SMD water, 3 runs (40 atoms): 822 to 1,223 s each on 8 vCPUs (AMD EPYC).", "vibrations by B3LYP-D4 in C-PCM water, in PySCF (13 atoms): 193 s on 16 vCPUs (AMD EPYC)."]}